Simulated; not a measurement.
{"formula": "ZrSe3", "space_group": "P2_1/m", "property": "relaxed structure and ground state", "method": {"name": "PBEsol", "program": "dft", "in_general": "The crystal is relaxed with density functional theory in a plane-wave PAW code, using PBEsol, a GGA functional, with spin. DFT starts from a learned potential's guess (PET-MAD or PET-OMat) where that lies near the starting structure, and from the starting structure too where the guess goes far. A few collinear magnetic orders are tried wherever a moment survives, and the relaxation keeps the starting symmetry unless such an order lowers it. All this is at 0 K, for perfectly ordered crystals, without zero-point energy, spin–orbit coupling, a Hubbard U or long-range dispersion forces."}, "structure": {"cell": {"a": 5.35, "b": 3.721, "c": 9.501, "beta": 97.33}, "sites": [["Zr", "2e", 0.2146, 0.25, 0.3435], ["Se", "2e", 0.0485, 0.25, 0.8244], ["Se", "2e", 0.6056, 0.25, 0.829], ["Se", "2e", 0.7372, 0.25, 0.445]], "relaxed_in": "PBEsol", "starting_structure": "a measured one from the Crystallography Open Database", "before_relaxation": {"space_group": "P2_1/m", "cell": {"a": 5.41, "b": 3.77, "c": 9.45, "beta": 97.5}, "sites": [["Zr", "2e", 0.215, 0.25, 0.343], ["Se", "2e", 0.045, 0.25, 0.825], ["Se", "2e", 0.612, 0.25, 0.831], ["Se", "2e", 0.736, 0.25, 0.447]]}}, "values": {"volume_Å3_per_atom": 23.45, "density_g_per_cm3": 5.81, "formation_energy_eV_per_atom": -1.091, "band_gap_eV": 0.0, "magnetic_order": "none"}, "measured": ["Measured at an unlisted temperature: a = 5.410 Å, b = 3.770 Å, c = 9.450 Å and β = 97.50° (Naturwissenschaften 45, 416, 1958; COD 1538873). The relaxed volume is 1.8% smaller. In the measured cell, the relaxed fractional coordinates put every atom within 0.04 Å of its measured place."], "notes_on_the_results": {"notes": ["Relaxed ZrSe₃: space group P2_1/m, 8 atoms in the primitive cell, 23.45 Å³ per atom, 5.81 g/cm³", "Neighbours: Zr has 8 Se (2 at 2.72, 4 at 2.73 and 2 at 2.84 Å). Se1 has 1 Se at 2.38 Å and 2 Zr at 2.72 Å. Se2 has 1 Se at 2.38 Å and 2 Zr at 2.73 Å. Se3 has 4 Zr (2 at 2.73 and 2 at 2.84 Å). The shortest Zr–Zr distance is 3.72 Å.", "The strongest bonds, judged by their lengths, form layers, and the shortest contact between those is Se–Se at 3.91 Å.", "Formation energy: −1.091 eV per atom, from hcp Zr (space group P6_3/mmc) and trigonal Se (space group P3_121).", "Magnetism: no moments. No lower state came from starting with parallel spins.", "Band gap (PBEsol): none, or under 0.05 eV, as the valence and conduction bands touch or nearly do. The density of states at the Fermi level, averaged over about 0.1 eV, is 0.05 per eV per atom."]}, "run_times": {"this_calculation": ["PBEsol single point, 4 runs (8 atoms): from 11 s to 33 s (both of those: 180 k-points, spin-polarised, light settings) on 4 vCPUs (Intel Xeon), summing to 92 s.", "PBEsol relaxation (8 atoms, 96 k-points, 9 steps): 94 s on 4 vCPUs (Intel Xeon).", "PBEsol relaxation, 2 runs (8 atoms): 10 s (210 k-points, 5 steps) and 17 s (486 k-points, 6 steps) on 16 vCPUs (AMD EPYC).", "PBEsol single point with band energies, 3 runs (8 atoms, 126 k-points): from 19 s (bands at 8 k-points) to 35 s (bands at 51 k-points) on 4 vCPUs, summing to 76 s.", "PBEsol single point with band energies (8 atoms, 126 k-points, bands at 1,114 k-points): 18 s on 16 vCPUs (Intel Xeon).", "Together these used 29 vCPU-minutes."]}}